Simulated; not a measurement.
{"formula": "SnPO4", "space_group": "P2_1/c", "property": "electric field gradients and quadrupole couplings", "method": {"name": "r²SCAN", "program": "dft", "known_error": "In our tests on 74 crystals, 83 quadrupole couplings of various elements lay typically 10% from the measured ones, and within 25% four times in five, though small ones can be far off."}, "notes": ["The gradients are for atoms at rest. Vzz is the tensor's principal value of largest size. A coupling is the size of eQVzz/h, for the isotope's tabulated quadrupole moment Q (Stone, IAEA, INDC(NDS)-0833, 2021). A site's number counts its element's sites in the structure's order.", "Spin–orbit coupling is left out, which can move the gradients at and beside Sn. In our tests it moved some heavy elements' by next to nothing, and Bi's in Bi₂Se₃ by over half.", "The remaining notes are on the crystal's structure and ground state.", "The gap in r²SCAN is typically 20 to 30% too narrow, by our tests."], "caution": "The crystal's structure or ground state is in some doubt; see the notes after the results.", "structure": {"cell": {"a": 4.882, "b": 15.014, "c": 9.921, "beta": 117.6}, "sites": [["Sn", "4e", 0.0931, 0.099, 0.4213], ["Sn", "4e", 0.1766, 0.1415, 0.9481], ["P", "4e", 0.1795, 0.7395, 0.8922], ["P", "4e", 0.4607, 0.524, 0.7048], ["O", "4e", 0.0254, 0.6786, 0.4212], ["O", "4e", 0.068, 0.7327, 0.719], ["O", "4e", 0.1168, 0.6539, 0.955], ["O", "4e", 0.1252, 0.5423, 0.6727], ["O", "4e", 0.3258, 0.0055, 0.624], ["O", "4e", 0.4226, 0.1071, 0.84], ["O", "4e", 0.4663, 0.2517, 0.5355], ["O", "4e", 0.4719, 0.0613, 0.1219]], "relaxed_in": "r²SCAN", "starting_structure": "a guess, made by putting other elements into another crystal's structure, and relaxing or resizing it with learned potentials"}, "values": {"sites": {"Sn1": {"Vzz_1e21_V_per_m2": -22.5, "asymmetry": 0.42}, "Sn2": {"Vzz_1e21_V_per_m2": -2.31, "asymmetry": 0.51}, "P1": {"Vzz_1e21_V_per_m2": -0.85, "asymmetry": 0.73}, "P2": {"Vzz_1e21_V_per_m2": 1.0, "asymmetry": 0.29}, "O1": {"Vzz_1e21_V_per_m2": 12.1, "asymmetry": 0.34, "Vzz_axis": "at 16° to its shortest bond (to P)", "isotope": "17O", "quadrupole_coupling_size_MHz": 7.5, "highest_NQR_line_MHz": 2.2}, "O2": {"Vzz_1e21_V_per_m2": 11.0, "asymmetry": 0.55, "Vzz_axis": "at 14° to its shortest bond (to P)", "isotope": "17O", "quadrupole_coupling_size_MHz": 6.83, "highest_NQR_line_MHz": 1.94}, "O3": {"Vzz_1e21_V_per_m2": 10.5, "asymmetry": 0.23, "Vzz_axis": "towards a neighbouring P", "isotope": "17O", "quadrupole_coupling_size_MHz": 6.48, "highest_NQR_line_MHz": 1.92}, "O4": {"Vzz_1e21_V_per_m2": 10.8, "asymmetry": 0.43, "Vzz_axis": "at 21° to its shortest bond (to P)", "isotope": "17O", "quadrupole_coupling_size_MHz": 6.7, "highest_NQR_line_MHz": 1.95}, "O5": {"Vzz_1e21_V_per_m2": 9.0, "asymmetry": 0.61, "Vzz_axis": "towards a neighbouring P", "isotope": "17O", "quadrupole_coupling_size_MHz": 5.57, "highest_NQR_line_MHz": 1.57}, "O6": {"Vzz_1e21_V_per_m2": 11.3, "asymmetry": 0.45, "Vzz_axis": "at 14° to its shortest bond (to P)", "isotope": "17O", "quadrupole_coupling_size_MHz": 6.99, "highest_NQR_line_MHz": 2.02}, "O7": {"Vzz_1e21_V_per_m2": 10.4, "asymmetry": 0.73, "Vzz_axis": "at 14° to its shortest bond (to P)", "isotope": "17O", "quadrupole_coupling_size_MHz": 6.42, "highest_NQR_line_MHz": 1.78}, "O8": {"Vzz_1e21_V_per_m2": 11.1, "asymmetry": 0.37, "Vzz_axis": "at 16° to its shortest bond (to P)", "isotope": "17O", "quadrupole_coupling_size_MHz": 6.89, "highest_NQR_line_MHz": 2.02}}}, "ground_state": {"method": "r²SCAN", "program": "dft", "energy_above_hull_meV_per_atom": 0, "magnetic_order": "none"}, "notes_on_the_results": {"notes": ["By Löwdin's projections, O1's p orbital along the axis of Vzz holds 1.51 electrons, and the two across it 1.81 each on average; O6's p orbital along the axis of Vzz holds 1.52 electrons, and the two across it 1.81 each on average; O8's p orbital along the axis of Vzz holds 1.52 electrons, and the two across it 1.80 each on average. These counts move charge from anions to cations, so they compare only between sites with like neighbours, and to about 0.03 electron. In our tests such counts followed large changes of a gradient, but not always those of about 10%.", "The remaining notes are on the crystal's structure and ground state.", "Learned potentials relaxed some other structures of this formula and put them higher, and DFT didn't calculate them, so one may still be lower."]}, "run_times": {"this_property": ["r²SCAN single point with electric field gradients (48 atoms, 64 k-points): 25 s on 16 vCPUs (AMD EPYC).", "r²SCAN single point (48 atoms, 64 k-points): 48 s on 16 vCPUs (AMD EPYC).", "Together these used 19 vCPU-minutes."]}}